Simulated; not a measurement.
{"formula": "Sr10Mg5W2Mo3O30", "space_group": "C2/m", "property": "Bader charges", "method": {"name": "r²SCAN, with Bader's analysis of the density", "program": "our DFT code", "known_error": "In our tests on over 100 crystals, our DFT code's and VASP's mean charges of an element differed by 0.01 e in the median, and by about 0.3 e at most, in perchlorates, where our DFT code's match a calculation with all the electrons."}, "notes": ["Sites are numbered by element in the order of the structure's list, and are given only where an element's atoms differ by 0.05 e or more.", "A Bader charge is not an oxidation state: in a salt it's usually smaller, and in an alloy it also counts how the atoms share the space.", "Our own script averages the atoms' charges, and gives any maximum of the density on a bond between two like atoms of a non-metal or metalloid to those atoms.", "The values leave out spin–orbit coupling.", "The remaining notes are on the crystal's structure and ground state.", "The gap in r²SCAN is typically 20 to 30% too narrow, by our tests."], "structure": {"cell": {"a": 7.868, "b": 7.964, "c": 20.058, "beta": 101.31}, "sites": [["Sr", "4g", 0, 0.2498, 0], ["Sr", "8j", 0.1004, 0.25, 0.2008], ["Sr", "8j", 0.2001, 0.2501, 0.4002], ["Mg", "2c", 0, 0, 0.5], ["Mg", "4i", 0.2001, 0, 0.8999], ["Mg", "4i", 0.4, 0, 0.3002], ["W", "4i", 0.3001, 0, 0.1002], ["Mo", "2d", 0, 0.5, 0.5], ["Mo", "4i", 0.0998, 0, 0.6998], ["O", "4h", 0, 0.259, 0.5], ["O", "4i", 0.052, 0, 0.0859], ["O", "4i", 0.087, 0, 0.6035], ["O", "4i", 0.1128, 0, 0.796], ["O", "4i", 0.1479, 0, 0.3143], ["O", "4i", 0.2523, 0, 0.486], ["O", "4i", 0.2875, 0, 0.0037], ["O", "4i", 0.3127, 0, 0.1967], ["O", "4i", 0.3476, 0, 0.7137], ["O", "4i", 0.4518, 0, 0.8855], ["O", "4i", 0.4871, 0, 0.4038], ["O", "8j", 0.0999, 0.241, 0.6997], ["O", "8j", 0.1999, 0.2589, 0.8998]], "relaxed_in": "r²SCAN", "starting_structure": "a calculated one from the Materials Project"}, "values": {"mean_charges_e": {"Sr": 1.64, "Mg": 1.76, "W": 3.13, "Mo": 2.87, "O": -1.34}, "charges_of_unlike_sites_e": {"O1": -1.32, "O2": -1.36, "O3": -1.32, "O4": -1.31, "O5": -1.32, "O6": -1.32, "O7": -1.36, "O8": -1.36, "O9": -1.32, "O10": -1.36, "O11": -1.31, "O12": -1.33, "O13": -1.37}, "mean_basin_volumes_Å3": {"Sr": 15.8, "Mg": 4.4, "W": 8.3, "Mo": 8.2, "O": 13.2}}, "ground_state": {"method": "r²SCAN", "program": "our DFT code", "energy_above_hull_meV_per_atom": 0, "magnetic_order": "none"}, "notes_on_the_results": {"notes": ["The remaining notes are on the crystal's structure and ground state.", "The crystal's relaxation began in space group P-1 with 50 atoms in the primitive cell, and ended within 0.03 Å of the higher symmetry of space group C2/m."]}, "run_times": {"this_property": ["Our DFT code, r²SCAN single point with Bader charges (50 atoms, 72 k-points): 52 s on 16 vCPUs (AMD EPYC)."]}}